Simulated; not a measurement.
{"formula": "Ca2Ag3Au4", "space_group": "Fmmm", "property": "electric field gradients and quadrupole couplings", "method": {"name": "r²SCAN", "program": "dft", "known_error": "These runs use's own PAW data, which differ from the ground state's."}, "notes": ["The gradients are for atoms at rest. Vzz is the tensor's principal value of largest size. A coupling is the size of eQVzz/h, for the isotope's tabulated quadrupole moment Q (Stone, IAEA, INDC(NDS)-0833, 2021). A site's number counts its element's sites in the structure's order.", "Spin–orbit coupling is left out, which can move the gradients at and beside Au. In our tests it moved some heavy elements' by next to nothing, and Bi's in Bi₂Se₃ by over half."], "caution": "Some of these results are doubtful; see the notes after them.", "structure": {"cell": {"a": 5.478, "b": 9.441, "c": 14.139}, "sites": [["Ca", "8i", 0, 0, 0.3555], ["Ag", "4a", 0, 0, 0], ["Ag", "8e", 0.25, 0.25, 0], ["Au", "16m", 0, 0.1629, 0.171]], "relaxed_in": "r²SCAN", "starting_structure": "a calculated one from the Alexandria database"}, "values": {"sites": {"Ca": {"Vzz_1e21_V_per_m2": 1.11, "asymmetry": 0.18, "isotope": "43Ca", "quadrupole_coupling_size_MHz": 1.09, "highest_NQR_line_MHz": 0.233}, "Ag1": {"Vzz_1e21_V_per_m2": 11.3, "asymmetry": 0.22}, "Ag2": {"Vzz_1e21_V_per_m2": 8.22, "asymmetry": 0.97}, "Au": {"Vzz_1e21_V_per_m2": -19.2, "asymmetry": 0.08, "Vzz_axis": "along its bonds to Ag and Au", "isotope": "197Au", "quadrupole_coupling_size_MHz": 253, "highest_NQR_line_MHz": 127}}}, "ground_state": {"method": "r²SCAN", "program": "dft", "energy_above_hull_meV_per_atom": 55, "magnetic_order": "none"}, "notes_on_the_results": {"notes": ["Among the atoms of Au, Vzz lies along 2 different directions.", "By Löwdin's projections in the DFT code, Au's d orbitals hold 9.75 electrons, and dxy + dx²−y² − (dxz + dyz)/2 − dz² is +0.02, with z along the axis of Vzz. These counts move charge from anions to cations, so they compare only between sites with like neighbours, and to about 0.03 electron. A positive imbalance makes Vzz more positive, but uneven p orbitals, which aren't counted, often outweigh it.", "The gradient at Au is less sure than the known error says. Those of linear gold(I) were 11 to 38% too small, and those of square-planar gold(III) up to 1.9 mm/s off, most of all where the measured one is near zero.", "At Ca, Ag1 and Ag2, a coarser mesh of k-points may change the gradient by up to a quarter, or by 0.04 × 10²¹ V/m² where it is small.", "Where the asymmetry is near 1, Vzz's sign and axis say little."]}, "run_times": {"this_property": ["r²SCAN single point with electric field gradients (9 atoms, 2,304 k-points): 44 s on 16 vCPUs (Intel Xeon).", "r²SCAN single point with electric field gradients on a coarser k-mesh as a check (9 atoms, 1,080 k-points): 2.2 min on 4 vCPUs (Intel Xeon).", "r²SCAN single point (9 atoms, 480 k-points): 30 s on 4 vCPUs (AMD EPYC).", "Together these used 22 vCPU-minutes."]}}